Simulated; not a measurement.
{"formula": "KNi2S2", "space_group": "I4/mmm", "property": "band gap", "method": {"name": "HSE06, without phonons or spin–orbit coupling", "program": "dft", "known_error": "In our tests HSE06 and r²SCAN disagreed on which magnets are half-metals, as on Co₂MnSi and Co₂FeSi, and we have no test of one spin's gap against measurement."}, "notes": ["HSE06 exaggerates a metal's splitting of the spins, and can make a half-metal of one that really has no such gap, or no moments.", "The calculation keeps the crystal's symmetry, so it could miss a gap that needs orbitals or charges to order, or atoms to pair.", "The remaining notes are on the crystal's structure and ground state.", "r²SCAN can give a metal moments that are too large, or that the real one lacks, and can choose the wrong order."], "caution": "The crystal's structure or ground state is in some doubt; see the notes after the results.", "values": {"band_gap_eV": 0.0, "gap_of_one_spin_eV": 3.18}, "measured": ["Measured: band gap 0 eV (a metal, no gap)."], "structure": {"cell": {"a": 3.708, "c": 13.137}, "sites": [["K", "2a", 0, 0, 0], ["Ni", "4d", 0, 0.5, 0.25], ["S", "4e", 0, 0, 0.3513]], "relaxed_in": "r²SCAN", "starting_structure": "a measured one from the Crystallography Open Database"}, "ground_state": {"method": "r²SCAN", "program": "dft", "energy_above_hull_meV_per_atom": 41, "band_gap_eV": 0.0, "magnetic_order": "ferromagnetic", "kind_of_order_is_decided_in_this_method": false}, "notes_on_the_results": {"notes": ["It is a half-metal in HSE06: the majority spin has a gap of 3.18 eV, with the Fermi level about 0.3 eV above the gap's lower edge.", "In r²SCAN it isn't a half-metal.", "The remaining notes are on the crystal's structure and ground state.", "The magnetic order is undecided, since the lowest states are too close to rank with confidence."]}, "run_times": {"this_property": ["HSE06 single point with band energies, 2 runs (5 atoms, 243 k-points, bands at 10 k-points, spin-polarised): 3.3 to 3.8 min each on 16 vCPUs (AMD EPYC).", "PBEsol+U single point, 2 runs (5 atoms, 32 k-points, spin-polarised): 9 to 10 s each on 4 vCPUs (AMD EPYC).", "PBEsol+U search for the lowest filling of the orbitals (5 atoms, 32 k-points, spin-polarised, light settings): 12 s on 4 vCPUs (AMD EPYC).", "Together these used 1.9 vCPU-hours."]}}